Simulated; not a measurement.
{"formula": "KBePO4", "space_group": "Pna2_1", "property": "dielectric response", "method": {"name": "r²SCAN perturbation theory, at 0 K", "program": "dft", "known_error": "In our tests against measurements, in r²SCAN, electronic permittivities of main-group and closed-shell compounds were typically 4% too high (65 crystals), and static ones under 20 were 4% off (85, mostly measured at room temperature)."}, "notes": ["The indices and the reflectance, at normal incidence, hold well below the gap and above the vibrations, and the polarisability is by Clausius and Mossotti's relation. A single permittivity is a mean over directions, and the single index and the reflectance follow from the mean electronic permittivity. The principal indices are listed lowest first, and the birefringence is their spread.", "Tensors have x along a and y in the plane of a and b, and a Born tensor is that of the atom at its site's listed position, with a row for each direction of the field. An element's sites are numbered in the structure's order.", "The listed frequencies are harmonic, at Γ and transverse, with each degenerate set given once. Stability away from Γ wasn't calculated.", "The static permittivity is for a cell that keeps its shape, so it leaves out any part from a piezoelectric strain.", "The remaining notes are on the crystal's structure and ground state.", "The gap in r²SCAN is typically 20 to 30% too narrow, by our tests."], "caution": "Some of these results are doubtful; see the notes after them.", "values": {"static_permittivity": 6.51, "electronic_permittivity": 2.4, "ionic_permittivity": 4.11, "refractive_index": 1.55, "principal_refractive_indices": [1.547, 1.549, 1.553], "birefringence": 0.006, "reflectance_below_the_gap": 0.046, "electronic_polarisability_Å3_per_formula_unit": 6.64, "static_permittivity_tensor": [[6.05, 0, 0], [0, 7.0, 0], [0, 0, 6.48]], "electronic_permittivity_tensor": [[2.4, 0, 0], [0, 2.39, 0], [0, 0, 2.41]], "born_charges_e": [{"site": "K", "mean": 1.2, "tensor": [[1.28, 0, -0.01], [0.01, 1.15, -0.02], [0, -0.03, 1.17]]}, {"site": "Be", "mean": 2.03, "tensor": [[1.97, -0.25, 0.07], [-0.05, 2.05, -0.19], [0.02, 0.17, 2.07]]}, {"site": "P", "mean": 3.39, "tensor": [[3.33, 0.31, 0.09], [0.11, 3.4, 0.13], [0.02, -0.06, 3.44]]}, {"site": "O1", "mean": -1.67, "tensor": [[-2.71, 0.03, 0], [0.03, -1.1, -0.03], [0, 0.02, -1.19]]}, {"site": "O2", "mean": -1.68, "tensor": [[-1.35, 0.78, 0.09], [0.57, -2.44, -0.13], [0.09, -0.16, -1.24]]}, {"site": "O3", "mean": -1.64, "tensor": [[-1.27, 0.08, -0.16], [0.06, -1.41, -0.45], [-0.18, -0.48, -2.24]]}, {"site": "O4", "mean": -1.64, "tensor": [[-1.26, 0.17, -0.03], [0.18, -1.65, 0.61], [-0.03, 0.56, -2.01]]}], "infrared_active_frequencies_cm-1": [52, 82, 85, 96, 106, 109, 118, 125, 127, 139, 147, 155, 157, 178, 193, 200, 201, 227, 236, 258, 273, 283, 304, 318, 391, 409, 424, 435, 464, 473, 484, 501, 514, 536, 542, 553, 562, 626, 635, 686, 698, 715, 716, 744, 749, 756, 766, 786, 1013, 1020, 1025, 1028, 1030, 1049, 1071, 1076, 1099, 1128, 1197, 1213], "permittivity_that_each_adds": [0.05, 0.4, 0.0, 0.34, 0.29, 0.46, 0.03, 0.11, 0.07, 0.2, 0.36, 0.01, 0.12, 0.09, 0.0, 0.01, 0.0, 0.0, 0.0, 0.02, 0.0, 0.0, 0.0, 0.0, 0.0, 0.01, 0.01, 0.02, 0.04, 0.06, 0.0, 0.01, 0.08, 0.02, 0.21, 0.0, 0.17, 0.0, 0.04, 0.15, 0.01, 0.04, 0.07, 0.0, 0.1, 0.04, 0.0, 0.01, 0.02, 0.06, 0.12, 0.01, 0.01, 0.02, 0.01, 0.09, 0.08, 0.0, 0.04, 0.0], "other_optical_frequencies_cm-1": [29, 101, 118, 134, 143, 235, 263, 309, 321, 416, 431, 472, 511, 553, 730, 753, 804, 1030, 1047, 1118, 1191], "highest_polar_longitudinal_frequency_cm-1": 1257}, "structure": {"cell": {"a": 8.342, "b": 8.503, "c": 4.93}, "sites": [["K", "4a", 0.0019, 0.2133, 0], ["Be", "4a", 0.1836, 0.4113, 0.5112], ["P", "4a", 0.191, 0.5813, 0.0126], ["O", "4a", 0.009, 0.5914, 0.0126], ["O", "4a", 0.241, 0.2388, 0.6096], ["O", "4a", 0.2474, 0.043, 0.2255], ["O", "4a", 0.2486, 0.4513, 0.2085]], "relaxed_in": "r²SCAN", "starting_structure": "a measured one from the Crystallography Open Database"}, "ground_state": {"method": "r²SCAN", "program": "dft", "energy_above_hull_meV_per_atom": 0, "magnetic_order": "none"}, "notes_on_the_results": {"notes": ["Of the 4.11 that the ions add to the mean permittivity, 0.46 comes from the vibration at 109 cm⁻¹ (kinetic energy 45% K and 43% O), 0.40 from that at 82 cm⁻¹ (65% K and 32% O) and 0.36 from that at 147 cm⁻¹ (77% K and 16% O). The polar vibrations' mean frequency, weighted by what each adds and taken over inverse squares, is 137 cm⁻¹. That leaves out those under 82 cm⁻¹, which together add only 0.05.", "The lowest optical vibration's kinetic energy is 76% O and 21% K, and the highest one's 68% O and 29% P.", "The lowest vibration at Γ, at 29 cm⁻¹, is too near zero to tell whether the crystal would distort."]}, "run_times": {"this_property": ["r²SCAN DFPT Γ-point phonons, permittivity and Born charges with their ground state (28 atoms, 24 k-points, further k-points of its own for the field's response): 67 s on 16 vCPUs (AMD EPYC)."]}}